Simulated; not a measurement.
{"formula": "LaAuGa", "space_group": "Pnma", "property": "optical response and colour of a metal", "method": {"name": "r²SCAN", "program": "dft", "known_error": "In our tests on 21 metals, its reflectance near 633 nm missed the measured one by 4 percentage points in the median, but by 19 to 28 in copper, TiN and AuAl₂, and in an earlier test by 38 in VN."}, "notes": ["The spectrum is that of independent particles, without local fields or spin–orbit coupling. The free electrons' damping isn't calculated, but taken as 0.1 eV. The transitions between bands are smeared by 0.1 eV, and their lifetimes, which would smooth peaks and dips, are left out.", "A reflectance is a flat surface's at normal incidence, and the colour is that of its mirror reflection in daylight. They and ε are means over polarisations. The film is free-standing and has that mean ε, and the sunlight is AM1.5G. The sphere is far smaller than the wavelength, and a value for a range is a mean over photon energy.", "r²SCAN puts the filled d bands of Au too high, so any transitions from them begin too low, in a true metal by some tenths of an eV. r²SCAN misplaces the f levels of La, so the transitions from or to them are unreliable.", "The lowest plasmon is taken as the first energy at which ε₁ rises through zero with an ε₂ under 2, or under 5 if that zero is sharp. The strongest peak of energy loss can lie far higher. Over 8 eV ε₁ often grazes zero, so the plasmon can be many eV wide, and another zero could have counted. Its energy hasn't been tested against measurement."], "values": {"unscreened_plasma_energy_of_free_electrons_eV": 3.25, "least_unscreened_plasma_energy_over_polarisations_eV": 3.07, "polarisation_of_plasmon_and_onset": "none, as they are those of the mean ε", "lowest_plasmon_eV": 12.57, "interband_onset_eV": null, "reflectance_percent": {"450 nm": 49, "550 nm": 54, "633 nm": 52, "650 nm": 52}, "permittivity_at_633_nm": {"ε1": 0.31, "ε2": 18}, "interband_ε2": {"0.5 eV": 30, "0.75 eV": 36, "1 eV": 34, "1.25 eV": 29, "1.5 eV": 21, "2 eV": 18, "3 eV": 8.4, "5 eV": 8.3}, "colour_CIELAB": {"L*": 78, "a*": -4, "b*": 4, "C*": 6}, "sunlight_absorbed_by_an_opaque_piece_percent": 45, "daylight_through_a_10_nm_film_percent": 26, "width_of_hyperbolic_range_eV": 0.0, "absorption_of_a_small_sphere_in_water_um2_per_um3": {"400 to 700 nm": 20, "700 to 1350 nm": 5.7}, "mean_interband_ε2_from_800_to_2500_nm": 31}, "structure": {"cell": {"a": 7.648, "b": 4.628, "c": 7.905}, "sites": [["La", "4c", 0.0038, 0.25, 0.2179], ["Au", "4c", 0.2866, 0.25, 0.9167], ["Ga", "4c", 0.1958, 0.25, 0.5838]], "relaxed_in": "r²SCAN", "starting_structure": "a calculated one from the Alexandria database"}, "ground_state": {"method": "r²SCAN", "program": "dft", "energy_above_hull_meV_per_atom": 43, "magnetic_order": "none"}, "notes_on_the_results": {"notes": ["The free electrons' plasma energy is 3.25 eV (3.1 along a, 3.3 along b and 3.3 along c). The mean ε₁ first rises through zero at 0.62 eV, but with an ε₂ of 36 that is too damped to count as a plasmon. The lowest zero that is sharp, or has little loss, is the plasmon at 12.57 eV.", "Up to 8 eV, the mean ε₂ of the transitions between bands has a local peak of 40 at 0.8 eV. It is already over 1 at 0.3 eV, the lowest energy that is looked at, so no onset is given. A clear window, in which it stays under 1 just above the plasmon, is looked for only where the plasmon lies under 5 eV.", "At 633 nm, by axis, ε is −0.27 + 18i along a, −0.99 + 14i along b and 2.2 + 21i along c. Depending on the polarisation, it reflects 52% along a, 50% along b and 53% along c, a contrast of 3 points.", "The absorption of a small sphere of it in water has no strong, clear peak between 0.5 and 5 eV, but rises to 60 μm² per μm³ by 5 eV. The sphere's plasmon needs ε₁ near −3.5 and a small ε₂.", "From 1.45 eV to 2.25 eV, ε₁ is negative for one polarisation and positive for another, and that is the widest of several such stretches. But to count as hyperbolic it has to be larger in size than ε₂ in both, and no such range is 0.05 eV wide. Within that stretch it comes nearest at 1.80 eV, where ε is −0.84 + 19i along a, −2.9 + 16i along b and 3.1 + 20i along c.", "The remaining notes are on the crystal's structure and ground state.", "The crystal lies 43 meV per atom above another structure of this formula, one from Alexandria in space group Imm2."]}, "run_times": {"this_property": ["r²SCAN single point with independent-particle optics (12 atoms, 224 k-points, 112-point k-mesh for the optics, 215 bands, k·p interpolation between the k-points): 3.3 min on 4 vCPUs (Intel Xeon)."]}}